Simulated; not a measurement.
{"formula": "C12H26Br2CaN6O8", "space_group": "P-1", "property": "electric field gradients and quadrupole couplings", "method": {"name": "r²SCAN+rVV10", "program": "dft", "known_error": "In our tests on 74 crystals, 83 quadrupole couplings of various elements lay typically 10% from the measured ones, and within 25% four times in five, though small ones can be far off."}, "notes": ["The gradients are for atoms at rest. Vzz is the tensor's principal value of largest size. A coupling is the size of eQVzz/h, for the isotope's tabulated quadrupole moment Q (Stone, IAEA, INDC(NDS)-0833, 2021). A site's number counts its element's sites in the structure's order.", "Our tests had no ²H, and no ¹⁴N in a molecule. Where water or a CH₃, NH₃ or NH₄ group turns, a measured coupling is an average, and can be far smaller.", "The remaining notes are on the crystal's structure and ground state.", "The gap in r²SCAN+rVV10 is typically 20 to 30% too narrow, by our tests."], "caution": "Some of these results are doubtful; see the notes after them.", "values": {"sites": {"Ca": {"Vzz_1e21_V_per_m2": 2.21, "asymmetry": 0.98, "isotope": "43Ca", "quadrupole_coupling_size_MHz": 2.18, "highest_NQR_line_MHz": 0.419}, "C1": {"Vzz_1e21_V_per_m2": -1.88, "asymmetry": 0.15}, "C2": {"Vzz_1e21_V_per_m2": -2.36, "asymmetry": 0.44}, "C3": {"Vzz_1e21_V_per_m2": -1.46, "asymmetry": 0.27}, "C4": {"Vzz_1e21_V_per_m2": 3.85, "asymmetry": 0.24}, "C5": {"Vzz_1e21_V_per_m2": -1.19, "asymmetry": 0.97}, "C6": {"Vzz_1e21_V_per_m2": 3.05, "asymmetry": 0.09}, "O1": {"Vzz_1e21_V_per_m2": -13.8, "asymmetry": 0.81, "isotope": "17O", "quadrupole_coupling_size_MHz": 8.53, "highest_NQR_line_MHz": 2.33}, "O2": {"Vzz_1e21_V_per_m2": -12.3, "asymmetry": 0.58, "isotope": "17O", "quadrupole_coupling_size_MHz": 7.64, "highest_NQR_line_MHz": 2.17}, "O3": {"Vzz_1e21_V_per_m2": -13.3, "asymmetry": 0.86, "isotope": "17O", "quadrupole_coupling_size_MHz": 8.23, "highest_NQR_line_MHz": 2.22}, "O4": {"Vzz_1e21_V_per_m2": -13.2, "asymmetry": 0.47, "isotope": "17O", "quadrupole_coupling_size_MHz": 8.19, "highest_NQR_line_MHz": 2.36}, "N1": {"Vzz_1e21_V_per_m2": -4.0, "asymmetry": 0.34, "isotope": "14N", "quadrupole_coupling_size_MHz": 1.98, "highest_NQR_line_MHz": 1.65}, "N2": {"Vzz_1e21_V_per_m2": -6.46, "asymmetry": 0.26, "isotope": "14N", "quadrupole_coupling_size_MHz": 3.19, "highest_NQR_line_MHz": 2.6}, "N3": {"Vzz_1e21_V_per_m2": 2.87, "asymmetry": 0.64, "isotope": "14N", "quadrupole_coupling_size_MHz": 1.42, "highest_NQR_line_MHz": 1.29}, "H1": {"Vzz_1e21_V_per_m2": 2.46, "asymmetry": 0.04, "isotope": "2H", "quadrupole_coupling_size_MHz": 0.17, "highest_NQR_line_MHz": 0.129}, "H2": {"Vzz_1e21_V_per_m2": 3.58, "asymmetry": 0.12, "isotope": "2H", "quadrupole_coupling_size_MHz": 0.247, "highest_NQR_line_MHz": 0.193}, "H3": {"Vzz_1e21_V_per_m2": 1.72, "asymmetry": 0.07, "isotope": "2H", "quadrupole_coupling_size_MHz": 0.119, "highest_NQR_line_MHz": 0.091}, "H4": {"Vzz_1e21_V_per_m2": 3.12, "asymmetry": 0.15, "isotope": "2H", "quadrupole_coupling_size_MHz": 0.216, "highest_NQR_line_MHz": 0.17}, "H5": {"Vzz_1e21_V_per_m2": 3.02, "asymmetry": 0.03, "isotope": "2H", "quadrupole_coupling_size_MHz": 0.208, "highest_NQR_line_MHz": 0.158}, "H6": {"Vzz_1e21_V_per_m2": 3.6, "asymmetry": 0.11, "isotope": "2H", "quadrupole_coupling_size_MHz": 0.249, "highest_NQR_line_MHz": 0.194}, "H7": {"Vzz_1e21_V_per_m2": 2.97, "asymmetry": 0.1, "isotope": "2H", "quadrupole_coupling_size_MHz": 0.205, "highest_NQR_line_MHz": 0.159}, "H8": {"Vzz_1e21_V_per_m2": 2.87, "asymmetry": 0.11, "isotope": "2H", "quadrupole_coupling_size_MHz": 0.199, "highest_NQR_line_MHz": 0.154}, "H9": {"Vzz_1e21_V_per_m2": 2.63, "asymmetry": 0.03, "isotope": "2H", "quadrupole_coupling_size_MHz": 0.182, "highest_NQR_line_MHz": 0.138}, "H10": {"Vzz_1e21_V_per_m2": 3.57, "asymmetry": 0.13, "isotope": "2H", "quadrupole_coupling_size_MHz": 0.247, "highest_NQR_line_MHz": 0.193}, "H11": {"Vzz_1e21_V_per_m2": 3.77, "asymmetry": 0.11, "isotope": "2H", "quadrupole_coupling_size_MHz": 0.261, "highest_NQR_line_MHz": 0.203}, "H12": {"Vzz_1e21_V_per_m2": 2.73, "asymmetry": 0.04, "isotope": "2H", "quadrupole_coupling_size_MHz": 0.188, "highest_NQR_line_MHz": 0.143}, "H13": {"Vzz_1e21_V_per_m2": 2.67, "asymmetry": 0.06, "isotope": "2H", "quadrupole_coupling_size_MHz": 0.184, "highest_NQR_line_MHz": 0.141}, "Br": {"Vzz_1e21_V_per_m2": -5.02, "asymmetry": 0.58, "Vzz_axis": "at 88° to the line to its nearest atom, an H", "isotope": "79Br", "quadrupole_coupling_size_MHz": 37.4, "highest_NQR_line_MHz": 19.7}}}, "structure": {"cell": {"a": 4.792, "b": 9.822, "c": 11.774, "alpha": 94.81, "beta": 97.2, "gamma": 101.99}, "sites": [["Ca", "1a", 0, 0, 0], ["C", "2i", 0.1214, 0.3221, 0.4648], ["C", "2i", 0.1635, 0.7241, 0.7012], ["C", "2i", 0.2793, 0.8083, 0.6242], ["C", "2i", 0.4384, 0.0579, 0.8152], ["C", "2i", 0.4479, 0.0825, 0.356], ["C", "2i", 0.4794, 0.9371, 0.306], ["O", "2i", 0.2067, 0.2346, 0.0687], ["O", "2i", 0.1732, 0.0282, 0.8223], ["O", "2i", 0.2382, 0.6215, 0.9613], ["O", "2i", 0.3633, 0.9218, 0.1016], ["N", "2i", 0.0897, 0.3571, 0.3564], ["N", "2i", 0.0981, 0.7784, 0.5203], ["N", "2i", 0.1989, 0.8372, 0.3004], ["H", "2i", 0.0388, 0.8756, 0.2538], ["H", "2i", 0.079, 0.2999, 0.0601], ["H", "2i", 0.1508, 0.8202, 0.3847], ["H", "2i", 0.2309, 0.4287, 0.3213], ["H", "2i", 0.2096, 0.7422, 0.2595], ["H", "2i", 0.2941, 0.6065, 0.0415], ["H", "2i", 0.2381, 0.7161, 0.7899], ["H", "2i", 0.3006, 0.3713, 0.5305], ["H", "2i", 0.2855, 0.1149, 0.2969], ["H", "2i", 0.3977, 0.284, 0.0564], ["H", "2i", 0.2471, 0.536, 0.9146], ["H", "2i", 0.3612, 0.0706, 0.4372], ["H", "2i", 0.3582, 0.0999, 0.6386], ["Br", "2i", 0.4581, 0.4089, 0.7783]], "relaxed_in": "r²SCAN+rVV10", "starting_structure": "a measured one from the Crystallography Open Database"}, "ground_state": {"method": "r²SCAN+rVV10", "program": "dft", "energy_above_hull_meV_per_atom": 115, "magnetic_order": "none"}, "notes_on_the_results": {"notes": ["By Löwdin's projections, Br's p orbital along the axis of Vzz holds 1.92 electrons, and the two across it 1.88 each on average. These counts move charge from anions to cations, so they compare only between sites with like neighbours, and to about 0.03 electron. In our tests an imbalance of under 0.2 electron followed the gradient poorly.", "Where the asymmetry is near 1, Vzz's sign and axis say little."]}, "run_times": {"this_property": ["r²SCAN+rVV10 single point with electric field gradients (55 atoms, 84 k-points): 21 s on 16 vCPUs (AMD EPYC).", "r²SCAN+rVV10 single point (55 atoms, 84 k-points): 33 s on 16 vCPUs (AMD EPYC).", "Together these used 14 vCPU-minutes."]}}